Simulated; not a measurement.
{"formula": "LiScUSe4", "space_group": "Imma", "property": "electric field gradients and quadrupole couplings", "method": {"name": "r²SCAN+rVV10", "program": "dft", "known_error": "In our tests on 74 crystals, none a known magnet or with a U, 83 quadrupole couplings lay typically 10% from the measured ones, but small ones can be far off, and in four salts with nearly degenerate d orbitals Fe's Mössbauer splittings were mostly 1.6 to 3 times too large."}, "notes": ["The gradients are for atoms at rest. Vzz is the tensor's principal value of largest size. A coupling is the size of eQVzz/h, for the isotope's tabulated quadrupole moment Q (Stone, IAEA, INDC(NDS)-0833, 2021). A site's number counts its element's sites in the structure's order.", "Spin–orbit coupling is left out, which can move the gradients at and beside U. In our tests it moved some heavy elements' by next to nothing, and Bi's in Bi₂Se₃ by over half.", "The remaining notes are on the crystal's structure and ground state.", "A partly filled 5f shell has several states in r²SCAN, and a calculation can end in one that is up to 0.1 eV per atom above the lowest, with another gap and another ranking of the magnetic orders.", "The ground state's moments on uranium are the spins alone, without the orbital moments that spin–orbit coupling brings. The real moments on uranium, and their order, may be quite different, or they may vanish.", "r²SCAN puts the filled 5f levels of uranium too high and the empty ones too low, so the real gap may be much wider than r²SCAN's.", "The ground state's band edges weren't searched for again with spin–orbit coupling, so its gap with that may be too wide. The ground state's two gaps alone don't show whether spin–orbit coupling has inverted the bands.", "With spin–orbit coupling a gap in r²SCAN+rVV10 is usually too narrow, unless the bands are inverted, so it needn't be nearer the real one than the gap without.", "r²SCAN+rVV10 can choose the wrong magnetic order, or give one to a crystal that really has none."], "values": {"sites": {"Li": {"Vzz_1e21_V_per_m2": -0.038, "asymmetry": 0.46, "isotope": "7Li", "quadrupole_coupling_size_MHz": 0.037, "highest_NQR_line_MHz": 0.019}, "Sc": {"Vzz_1e21_V_per_m2": 0.37, "asymmetry": 0.37, "isotope": "45Sc", "quadrupole_coupling_size_MHz": 1.95, "highest_NQR_line_MHz": 0.412}, "U": {"Vzz_1e21_V_per_m2": null}, "Se1": {"Vzz_1e21_V_per_m2": -2.72, "asymmetry": 0.24}, "Se2": {"Vzz_1e21_V_per_m2": 3.7, "asymmetry": 0.03}}}, "structure": {"cell": {"a": 7.827, "b": 8.403, "c": 11.197}, "sites": [["Li", "4e", 0, 0.25, 0.6398], ["Sc", "4c", 0.25, 0.25, 0.25], ["U", "4a", 0, 0, 0], ["Se", "8h", 0, 0.0255, 0.2507], ["Se", "8i", 0.245, 0.25, 0.0073]], "relaxed_in": "r²SCAN+rVV10", "starting_structure": "a calculated one from the Alexandria database"}, "ground_state": {"method": "r²SCAN+rVV10", "program": "dft", "energy_above_hull_meV_per_atom": 34, "magnetic_order": "antiferromagnetic"}, "notes_on_the_results": {"notes": ["In 10²¹ V/m², Vzz comes out as −9.51 (asymmetry 0.37) at U. That isn't given as a value, since the f shell may be partly filled, and this calculation can't be relied on for which of its orbitals are filled.", "The gradients are those of the magnetic state, whose order, uneven filling of the orbitals or slight distortion can give a site a gradient or an asymmetry that the structure's symmetry forbids. Where it makes a site's atoms differ, the largest is given. Vzz runs from +0.35 to +0.37 at Sc. An NQR line leaves out the hyperfine field of that order, which would split it."]}, "run_times": {"this_property": ["r²SCAN+rVV10 single point with electric field gradients (28 atoms, 144 k-points, spin-polarised): 8.0 min on 16 vCPUs (Intel Xeon)."]}}